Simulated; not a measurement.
{"formula": "SiS2", "space_group": "P2_1/c", "property": "point defect", "of": {"defect": "As on Si's site", "site": ["Si", "4e", 0.1966, 0.1294, 0.6645]}, "method": {"name": "HSE06 supercell at one k-point, with the atoms held where r²SCAN left them after a search in PBEsol, and corrected for its size", "program": "VASP 6.6.1, with our DFT code for the band gap and the permittivities, and pydefect 0.10.1 for the correction"}, "notes": ["Only the nearest neighbours are listed, so longer bonds may be left out.", "The remaining notes are on the crystal's structure and ground state.", "The gap in r²SCAN is typically 20 to 30% too narrow, by our tests."], "caution": "Some of these results are doubtful; see the notes after them.", "structure": {"cell": {"a": 7.39, "b": 7.52, "c": 15.081, "beta": 101.89}, "sites": [["Si", "4e", 0.0591, 0.1406, 0.3365], ["Si", "4e", 0.1966, 0.1294, 0.6645], ["Si", "4e", 0.3653, 0.1295, 0.0009], ["S", "4e", 0.0863, 0.611, 0.9036], ["S", "4e", 0.0894, 0.1276, 0.921], ["S", "4e", 0.2242, 0.6228, 0.2308], ["S", "4e", 0.2554, 0.1409, 0.2495], ["S", "4e", 0.4054, 0.1372, 0.5843], ["S", "4e", 0.4143, 0.6184, 0.5713]], "relaxed_in": "r²SCAN", "starting_structure": "a calculated one from the Materials Project"}, "values": {"host_band_gap_eV": 3.86, "stable_charges": [1, 0, -1], "transition_levels": [{"charges": "+1/0", "above_valence_band_eV": 1.79, "below_conduction_band_eV": 2.07}, {"charges": "0/-1", "above_valence_band_eV": 2.15, "below_conduction_band_eV": 1.71}]}, "ground_state": {"method": "r²SCAN", "program": "our DFT code", "energy_above_hull_meV_per_atom": 18, "magnetic_order": "none"}, "notes_on_the_results": {"notes": ["Charges from +1 to −1 were calculated, in a supercell of 72 atoms whose images lie 10.5 Å apart. There, at one mean-value k-point, away from Γ, VASP relaxed 13 defect structures with PBEsol, and then, with r²SCAN, the best at each charge that the defect held. A relaxation stops, often at its first step in the second functional, once it is predicted to gain under 4 meV more in the first or 8 meV in the second, and that gain is counted. One that runs out of steps may have up to 50 meV left. The size correction (after Kumagai and Oba) uses a static permittivity of 5.5 to 6.4 by axis. Of three sites it is on the one that is lowest at a charge of +1, by 0.01 and 0.05 eV in PBEsol. Its other charges were started only there, and on another site its levels may differ.", "VASP then ran HSE06 on three of the defect's structures and on the perfect cell, with the atoms held. Those are the states that were stable in r²SCAN or might become so, and the hybrid hasn't tested any other charge. The valence-band top is the perfect cell's highest level, moved by r²SCAN's step from its k-point to the true top, and the gap of 3.9 eV is HSE06's by our DFT code.", "As the Fermi level rises through the gap, the defect's charge goes from +1 to 0, then −1. (+1/0) lies 1.79 eV above the valence-band top and 2.07 eV below the conduction-band bottom. (0/−1) lies 2.15 eV above the valence-band top and 1.71 eV below the conduction-band bottom.", "Counting from the valence-band top, the study from r²SCAN's energies, in the same gap, has (+1/0) at 1.69 eV; (0/−1) at 2.13 eV.", "At a charge of +1, it has 4 S at 2.21 Å, where Si had 4 S at 2.14 Å. At a charge of 0, with one unpaired electron and 90% of the atoms' spin on three S and one As, it has 4 S at 2.25 to 2.37 Å, where Si had 4 S at 2.14 Å, and lies 0.3 Å off the site. At a charge of −1, it has 4 S at 2.28 to 2.51 Å, where Si had 4 S at 2.14 Å, and lies 0.6 Å off the site.", "HSE06 often makes so wide a gap too narrow, by a few tenths of an eV or, in the widest, by over 2 eV, so levels may lie further from one edge or both than is given, and one just inside the true gap may be missed.", "The remaining notes are on the crystal's structure and ground state.", "The crystal lies 18 meV per atom above another structure of this formula, one built by analogy with a form of GeS₂, in space group P2_1/c too, whose strongest bonds, judged by their lengths, form layers.", "Another structure of this formula, a measured one (COD 1010272) in space group Ibam, whose strongest bonds, judged by their lengths, form chains, lies 16 meV per atom below the crystal."], "on_the_method": {"known_error": "Twenty donors' levels were 0.13 eV from measured ones on average, but the eight deeper than 0.1 eV were 0.3 off and the worst 1.2."}}, "run_times": {"this_property": ["Our DFT code, r²SCAN single point (36 atoms, 12 k-points): 10 s on 4 vCPUs (AMD EPYC).", "Our DFT code, HSE06 single point with band energies (36 atoms, 9 k-points, bands at 1 k-point): 1.7 min on 32 vCPUs (AMD EPYC).", "Our DFT code, r²SCAN single point with band energies (36 atoms, 24 k-points, bands at 4 k-points): 14 s on 16 vCPUs (AMD EPYC).", "Our DFT code, r²SCAN DFPT Γ-point phonons, permittivity and Born charges with their ground state (36 atoms, 12 k-points, further k-points of its own for the field's response): 2.0 min on 16 vCPUs (AMD EPYC).", "pydefect, finite-size charge corrections, 14 runs: 2 to 3 s each on 4 vCPUs (AMD EPYC), summing to 37 s.", "Its runs, timed or not, include those on the perfect crystal, and the semilocal search for the defect's structures."]}}